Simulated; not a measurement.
{"material": "amorphous Zr₀.₈Be₀.₂O₁.₈ on GaN", "family": "amorphous insulators on GaN and silicon carbide", "design": {"channel": "GaN", "host": "Zr", "guest": "Be", "share": 0.2, "nitrogen": 0}, "what": "one cell of amorphous Zr₀.₈Be₀.₂O₁.₈", "formula": "Be7Zr28O63", "method": "Quenched from the melt with the learned potential PET-MAD, which also gave the vibrations, and relaxed with its cell in r²SCAN (our DFT code). The gap with vibrations is from one snapshot, so its difference from the gap at rest is noisy. A gap is at Γ. It passes over one filled level for every 20 anions, and up to as many empty ones that are spread over fewer than ten atoms. The optical permittivity is from r²SCAN in VASP.", "check_against_measurements": {"summary": "Barriers for holes were compared with 18 photoemission values from three groups, mostly of simple oxides on GaN. A change of insulator within one group's values was 0.63 eV off, against 1.03 eV for predicting no change, but among the metal oxides alone it was hardly better than predicting no change. Barriers for electrons failed the same check (1.6 eV off, no better than no change), and oxynitrides, the interface's own dipole and the other properties are unchecked.", "properties": {"barrier for holes": {"bar": "missed, with an error in a change of 0.63 eV, where 0.5 was allowed and predicting no change gives 1.03", "least_change_taken_as_resolved": "0.65 eV"}}, "failed": {"barrier for electrons": "an error in a change of 1.63 eV, against a bar of 0.50 and 1.60 for predicting no change"}}, "known_limit": "Against 12 measured cases on GaN and SiC, ten of this method's conduction edges were within about 0.8 eV, as often high as low. MgO's was about 3 eV too low, and that of an oxide of Al and Ti 1.5 eV too high. So a change in the barrier for electrons between insulators was no better than predicting none.", "caveats": ["By our own rule, a cell is partly crystallised if its cations' strongest Bragg peak is over half a perfect crystal's. Glassy ones have 0.15 to 0.4 of it, and some lie between.", "The hybrid's gaps of these glasses can miss those of real films by about 2 eV either way. Silica's is 9.9 eV against a measured 8.9 (Afanas'ev and Stesmans, 2000), and MgO's barriers on GaN are 2.3 eV for holes and 0.1 for electrons, against a measured 1.2 and 2.8 (Supardan and colleagues, 2019)."], "quench_ps": 13.8, "partly_crystallised": false, "density_g_cm3": 5.108, "optical_permittivity_zz": 4.299, "gap_ev": {"r2scan": 4.117, "hse06": 5.199, "dielectric_dependent_pbe0": 5.801, "dielectric_dependent_pbe0_with_vibrations": 5.459}, "cations": {"Be": {"anions_around": 3.714, "median_bond_angstrom": 1.617}, "Zr": {"anions_around": 6.571, "median_bond_angstrom": 2.134}}, "largest_force_left_ev_angstrom": 0.036, "structure_from_learned_potential": {"lattice_angstrom": [[10.561, 0.0, 0.0], [0.0, 10.561, 0.0], [0.0, 0.0, 10.561]], "sites_fractional": [["Be", 0.3944, 0.4437, 0.7168], ["Zr", 0.1698, 0.5721, 0.8959], ["Be", 0.0608, 0.2467, 0.378], ["Zr", 0.1898, 0.9046, 0.4598], ["Zr", 0.1335, 0.3639, 0.6412], ["O", 0.7361, 0.4273, 0.2955], ["O", 0.4899, 0.6615, 0.9806], ["Zr", 0.7449, 0.0286, 0.321], ["O", 0.2359, 0.9301, 0.0822], ["O", 0.7074, 0.2487, 0.0787], ["O", 0.2303, 0.741, 0.3652], ["O", 0.5123, 0.9225, 0.0137], ["O", 0.3667, 0.3428, 0.606], ["Zr", 0.4046, 0.0226, 0.1843], ["O", 0.5089, 0.8334, 0.7844], ["O", 0.1186, 0.7505, 0.5953], ["O", 0.5839, 0.0835, 0.2072], ["O", 0.6631, 0.508, 0.9367], ["Zr", 0.868, 0.4955, 0.8702], ["O", 0.4972, 0.3892, 0.0855], ["Zr", 0.8899, 0.4837, 0.2025], ["O", 0.3912, 0.2344, 0.279], ["Be", 0.5357, 0.5341, 0.0638], ["O", 0.9822, 0.3891, 0.3657], ["Zr", 0.5278, 0.9149, 0.5727], ["O", 0.8068, 0.6622, 0.4146], ["Zr", 0.8791, 0.1838, 0.0071], ["Zr", 0.9136, 0.8249, 0.9256], ["O", 0.0065, 0.8449, 0.0979], ["O", 0.9165, 0.8482, 0.7148], ["O", 0.8948, 0.0945, 0.1789], ["O", 0.7157, 0.7862, 0.9357], ["O", 0.3507, 0.8389, 0.5554], ["O", 0.9543, 0.1397, 0.7713], ["O", 0.7023, 0.203, 0.3757], ["Zr", 0.7964, 0.7515, 0.5873], ["Zr", 0.896, 0.0409, 0.599], ["O", 0.9821, 0.6452, 0.9335], ["O", 0.2081, 0.2264, 0.7563], ["O", 0.1229, 0.2258, 0.2314], ["Zr", 0.5901, 0.6516, 0.8032], ["O", 0.2341, 0.6942, 0.0572], ["O", 0.5517, 0.603, 0.2056], ["O", 0.3473, 0.1515, 0.0545], ["Zr", 0.2724, 0.3077, 0.1264], ["Zr", 0.3474, 0.8413, 0.9179], ["Zr", 0.6167, 0.5558, 0.4237], ["Zr", 0.9066, 0.7679, 0.2802], ["O", 0.2481, 0.501, 0.7271], ["O", 0.7033, 0.937, 0.6752], ["Zr", 0.0891, 0.0388, 0.1885], ["O", 0.4531, 0.3563, 0.8223], ["O", 0.843, 0.9043, 0.4604], ["O", 0.7536, 0.8694, 0.2059], ["O", 0.0238, 0.6063, 0.2818], ["O", 0.2789, 0.7138, 0.8003], ["Zr", 0.6057, 0.319, 0.929], ["Zr", 0.3446, 0.6564, 0.2524], ["O", 0.9221, 0.3901, 0.0421], ["O", 0.2583, 0.015, 0.3174], ["O", 0.2789, 0.467, 0.2522], ["O", 0.6145, 0.7199, 0.5693], ["O", 0.8116, 0.6462, 0.1476], ["O", 0.8153, 0.0096, 0.9362], ["Be", 0.862, 0.2531, 0.7211], ["Zr", 0.5845, 0.2796, 0.2409], ["Zr", 0.1273, 0.0684, 0.8274], ["O", 0.3182, 0.0113, 0.8231], ["O", 0.174, 0.5077, 0.4948], ["O", 0.7921, 0.3087, 0.8448], ["O", 0.5994, 0.9432, 0.4089], ["O", 0.4672, 0.5706, 0.6912], ["O", 0.9423, 0.3466, 0.6252], ["O", 0.4125, 0.5901, 0.4357], ["O", 0.0965, 0.9893, 0.6234], ["O", 0.4616, 0.0888, 0.5979], ["O", 0.5651, 0.1406, 0.8511], ["Zr", 0.6119, 0.7707, 0.1165], ["Be", 0.1505, 0.8095, 0.0844], ["Be", 0.0678, 0.8478, 0.6962], ["Zr", 0.8176, 0.3228, 0.4753], ["O", 0.0367, 0.451, 0.8069], ["O", 0.041, 0.9057, 0.327], ["O", 0.1737, 0.2638, 0.4739], ["O", 0.7832, 0.6257, 0.7462], ["O", 0.774, 0.1858, 0.6178], ["O", 0.0667, 0.1207, 0.0021], ["Zr", 0.6407, 0.9663, 0.8631], ["Be", 0.0744, 0.5101, 0.3841], ["O", 0.2267, 0.4286, 0.9932], ["Zr", 0.3367, 0.3718, 0.4181], ["O", 0.5267, 0.3879, 0.3922], ["Zr", 0.3998, 0.1823, 0.7408], ["Zr", 0.2877, 0.6534, 0.5919], ["O", 0.0956, 0.8763, 0.8527], ["O", 0.9472, 0.1474, 0.439], ["O", 0.4476, 0.8223, 0.2167], ["O", 0.7104, 0.4608, 0.55]]}, "structure_after_r2scan": {"lattice_angstrom": [[10.653, 0.149, 0.099], [0.149, 10.766, 0.304], [0.099, 0.304, 10.288]], "sites_fractional": [["Be", 0.3914, 0.4383, 0.7295], ["Zr", 0.1626, 0.5822, 0.8928], ["Be", 0.0771, 0.2541, 0.3768], ["Zr", 0.1881, 0.8971, 0.4598], ["Zr", 0.1354, 0.3676, 0.6453], ["O", 0.7475, 0.4331, 0.2963], ["O", 0.4894, 0.6658, 0.9832], ["Zr", 0.7273, 0.0235, 0.3092], ["O", 0.2292, 0.9338, 0.079], ["O", 0.7026, 0.2426, 0.0774], ["O", 0.2346, 0.7344, 0.372], ["O", 0.5114, 0.9235, 0.0121], ["O", 0.368, 0.3413, 0.6181], ["Zr", 0.4037, 0.0133, 0.1765], ["O", 0.5064, 0.8359, 0.7836], ["O", 0.1192, 0.7484, 0.602], ["O", 0.5685, 0.0907, 0.2129], ["O", 0.6564, 0.5056, 0.9322], ["Zr", 0.8666, 0.4897, 0.8598], ["O", 0.4976, 0.3926, 0.0879], ["Zr", 0.8954, 0.4942, 0.1939], ["O", 0.3934, 0.2488, 0.288], ["Be", 0.5412, 0.5338, 0.0603], ["O", 0.993, 0.395, 0.357], ["Zr", 0.5149, 0.9157, 0.5777], ["O", 0.7979, 0.6763, 0.4179], ["Zr", 0.8718, 0.1717, 0.9986], ["Zr", 0.9051, 0.8152, 0.9291], ["O", 0.0011, 0.8409, 0.0959], ["O", 0.9144, 0.8491, 0.7149], ["O", 0.8946, 0.0876, 0.1814], ["O", 0.7112, 0.7854, 0.9304], ["O", 0.3503, 0.8341, 0.5537], ["O", 0.9528, 0.1309, 0.7728], ["O", 0.7191, 0.199, 0.3663], ["Zr", 0.7874, 0.7682, 0.5868], ["Zr", 0.9048, 0.0439, 0.5904], ["O", 0.972, 0.6367, 0.9389], ["O", 0.2014, 0.2194, 0.7621], ["O", 0.1308, 0.2276, 0.2276], ["Zr", 0.5874, 0.6523, 0.7937], ["O", 0.2332, 0.703, 0.057], ["O", 0.5567, 0.5971, 0.2075], ["O", 0.3462, 0.1561, 0.0544], ["Zr", 0.2826, 0.3143, 0.1284], ["Zr", 0.3514, 0.829, 0.9214], ["Zr", 0.6219, 0.5526, 0.4309], ["Zr", 0.9076, 0.7754, 0.278], ["O", 0.2498, 0.5003, 0.7315], ["O", 0.6976, 0.9358, 0.668], ["Zr", 0.0896, 0.0485, 0.1904], ["O", 0.4361, 0.3449, 0.8429], ["O", 0.8441, 0.918, 0.4514], ["O", 0.7486, 0.8731, 0.1968], ["O", 0.0205, 0.6158, 0.2801], ["O", 0.2864, 0.7118, 0.7981], ["Zr", 0.6041, 0.3191, 0.9255], ["Zr", 0.3464, 0.6558, 0.2502], ["O", 0.9091, 0.3923, 0.0393], ["O", 0.2619, 0.0137, 0.3162], ["O", 0.2797, 0.474, 0.2525], ["O", 0.6086, 0.719, 0.583], ["O", 0.8075, 0.6579, 0.1462], ["O", 0.8062, 0.0049, 0.9393], ["Be", 0.8661, 0.2482, 0.7175], ["Zr", 0.5842, 0.2828, 0.247], ["Zr", 0.1275, 0.0555, 0.829], ["O", 0.3167, 0.0052, 0.8259], ["O", 0.1738, 0.5114, 0.4953], ["O", 0.7927, 0.3077, 0.8389], ["O", 0.5941, 0.9304, 0.4087], ["O", 0.4722, 0.5558, 0.6987], ["O", 0.9479, 0.3427, 0.6242], ["O", 0.4169, 0.5845, 0.4389], ["O", 0.099, 0.983, 0.6246], ["O", 0.4611, 0.0887, 0.6053], ["O", 0.5707, 0.1443, 0.8489], ["Zr", 0.6182, 0.7633, 0.1167], ["Be", 0.1453, 0.8177, 0.0782], ["Be", 0.0656, 0.8444, 0.7004], ["Zr", 0.8283, 0.3203, 0.4662], ["O", 0.0369, 0.4669, 0.7947], ["O", 0.0472, 0.9012, 0.3251], ["O", 0.1845, 0.2747, 0.4749], ["O", 0.7825, 0.6298, 0.7417], ["O", 0.782, 0.1851, 0.6143], ["O", 0.0607, 0.1204, 0.9998], ["Zr", 0.6383, 0.9679, 0.8579], ["Be", 0.0801, 0.5138, 0.3778], ["O", 0.2113, 0.4412, 0.0024], ["Zr", 0.3446, 0.3782, 0.4235], ["O", 0.5368, 0.3868, 0.3995], ["Zr", 0.3955, 0.1803, 0.7513], ["Zr", 0.2882, 0.6495, 0.5894], ["O", 0.0924, 0.8646, 0.8577], ["O", 0.9719, 0.1564, 0.4414], ["O", 0.448, 0.8155, 0.2153], ["O", 0.7184, 0.4507, 0.5526]]}, "run_times": ["r²SCAN and HSE06 on the channel's crystal in our DFT code (4 atoms): 11 s on 16 vCPUs (Intel Xeon).", "melt, quench and vibrations of the glass with PET-MAD, 6 runs (98 atoms): 1,507 to 1,770 s each on 4 vCPUs (AMD EPYC).", "r²SCAN relaxation of the glass in our DFT code, 6 runs (98 atoms): 100 to 441 s each on 16 vCPUs (AMD EPYC, Intel Xeon).", "levels of the glass in our DFT code, once with HSE06 and twice with dielectric-dependent PBE0, 6 runs (98 atoms): 173 to 365 s each on 16 vCPUs (AMD EPYC, Intel Xeon).", "melt and quench of the insulator on the channel with PET-MAD, 10 runs (289 atoms): 825 to 2,373 s each on 16 vCPUs (AMD EPYC, Intel Xeon).", "r²SCAN relaxation of the stack in our DFT code, 10 runs (379 atoms): 349 to 1,138 s each on 16 vCPUs (AMD EPYC, Intel Xeon)."]}